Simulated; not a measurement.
{"formula": "HgCd3S4", "space_group": "P-43m", "property": "point defect", "of": {"defect": "Yb on Hg's site"}, "method": {"name": "r²SCAN+rVV10 supercell at one k-point, searched from several starting structures in PBEsol, corrected for its size, and set against HSE06's band edges", "program": "VASP 6.6.1, with our DFT code for the band edges and the permittivity, and pydefect 0.10.1 for the correction", "known_error": "Levels of a 4f shell weren't checked against measurement, but in r²SCAN Eu's lay 1.1 and 2.9 eV nearer the valence band, in two crystals, than an empirical model of spectra puts them; formation energies were 0.5 eV off for Schottky and Frenkel pairs, nearly all in halides, and a like calculation of neutral oxygen vacancies was 0.8 eV off."}, "notes": ["Charges from +4 to −2 were calculated, in a supercell of 48 atoms whose images lie 10.2 Å apart. There, at one mean-value k-point, away from Γ, VASP relaxed 23 defect structures with PBEsol, and then, with r²SCAN+rVV10, the best at each charge that the defect held. A relaxation stops, often at its first step in the second functional, once it is predicted to gain under 4 meV more in the first or 8 meV in the second, and that gain is counted. One that runs out of steps may have up to 50 meV left. The size correction (after Kumagai and Oba) uses a static permittivity of 11.4.", "Each charge's spin was chosen at a k-point that splits degenerate levels, and in PBEsol unless another came close there, so a higher one may be the true one. An electron that might trap itself beside it wasn't sought. Only the nearest neighbours are listed, so longer bonds may be left out.", "The remaining notes are on the crystal's structure and ground state.", "Without spin–orbit coupling, a narrow gap in r²SCAN+rVV10 of a compound of Sb, Te, Hg or Tl can be too wide as well as too narrow."], "caution": "Some of these results are doubtful; see the notes after them.", "structure": {"cell": {"a": 5.861}, "sites": [["Hg", "1a", 0, 0, 0], ["Cd", "3c", 0, 0.5, 0.5], ["S", "4e", 0.2518, 0.2518, 0.2518]], "relaxed_in": "r²SCAN+rVV10", "starting_structure": "a calculated one from the Alexandria database"}, "values": {"stable_charges": null, "transition_levels": null, "formation_energy_with_fermi_level_at_valence_band_top_eV": null, "formation_energy_with_fermi_level_in_mid_gap_eV": null}, "ground_state": {"method": "r²SCAN+rVV10", "program": "our DFT code", "energy_above_hull_meV_per_atom": 15, "magnetic_order": "none"}, "notes_on_the_results": {"notes": ["The band edges are HSE06's, by our DFT code, 1.7 eV apart. Aligned by the mean electrostatic potential, HSE06's valence-band top lies 0.36 eV below r²SCAN+rVV10's, and its conduction-band bottom 0.28 eV above r²SCAN+rVV10's, whose gap is 1.03 eV with the supercell's settings. These values leave out spin–orbit coupling, which hardly changes the ground state's gap. Unless it is said below, a deep level stays put while those edges move, so its depth changes by that edge's shift.", "The defect's levels aren't settled, since at a charge of +4, +3, +2, +1, 0 and −1 a run didn't finish or didn't settle.", "The study goes on without counting those runs of the defect, so none of the numbers below is settled. That leaves no calculated state at a charge of 0 and −1, though one there may be stable. It may lie far lower, so any formation energy below may be far too high, and any charge beyond those that were calculated is a guess. As the Fermi level rises through the gap, the defect's charge goes from +1 to 0. (+1/0) isn't settled: at a charge of 0, a state that holds its electron may be missing. It isn't known whether the defect can turn negative.", "At a charge of +1, with one unpaired electron and 76% of the atoms' spin on one Yb, it has 4 S at 2.57 Å, where Hg had 4 S at 2.56 Å.", "Formation energy, not settled: 0.87 eV with the Fermi level in mid-gap (0.04 eV at the valence-band top and 1.68 eV or less at the conduction-band bottom), under the conditions of growth that favour the defect most, with chemical potentials, counted from the elements at 0 K, of −4.68 eV for Yb and 0.00 eV for Hg, in equilibrium with elemental Hg, solid HgS from the Materials Project and solid Yb₃S₄ (structure by analogy). These energies put the crystal 15 meV per atom above its competing phases of other formulas, which is within the functional's error, so it is taken as level with them, which narrows the chemical potentials' range or fixes them.", "At a charge of +4, +3, +2, +1 and −1 at least one starting structure didn't settle, or rearranged the whole cell, and is left out. Where Yb has a partly filled d or f shell, its levels are less sure, since r²SCAN misplaces such a shell. At a charge of +2 a state with two unpaired electrons lay lowest in PBEsol, but had some of its charge in a band. So the one that was kept, with no unpaired electrons, may be an excited state, and that charge more stable than it seems. Spin–orbit coupling is left out, though it is strong in the f shell of Yb."]}, "run_times": {"this_property": ["Our DFT code, r²SCAN single point, 2 runs (8 atoms): 5 s (54 k-points) and 10 s (256 k-points) on 4 vCPUs (AMD EPYC).", "Our DFT code, r²SCAN single point with band energies, 3 runs (8 atoms): from 6 s (5×5×5 k-mesh, bands at 4 k-points) to 8 s (54 k-points, bands at 19 k-points) on 4 vCPUs (AMD EPYC), summing to 21 s.", "Our DFT code, HSE06 single point (8 atoms, 5×5×5 k-mesh): 24 s on 16 vCPUs (AMD EPYC).", "Our DFT code, r²SCAN DFPT Γ-point phonons, permittivity and Born charges with their ground state (8 atoms, 108 k-points, 500-point k-mesh for the density and further k-points of its own for the field's response): 48 s on 16 vCPUs (AMD EPYC).", "pydefect, finite-size charge corrections, 20 runs: 2 to 3 s each on 4 vCPUs, summing to 46 s.", "Its runs, timed or not, include those on the perfect crystal, and any on an element, but not those behind its hull of competing phases."]}}